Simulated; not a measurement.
{"material": "amorphous Al₀.₈Ti₀.₂O₁.₆ on GaN", "family": "amorphous insulators on GaN and silicon carbide", "design": {"channel": "GaN", "host": "Al", "guest": "Ti", "share": 0.2, "nitrogen": 0}, "what": "one periodic stack of amorphous Al₀.₈Ti₀.₂O₁.₆ and GaN(0001), with two interfaces", "formula": "Al40Ga120Ti10H18N120O89", "method": "Quenched from the melt with the learned potential PET-MAD, and partly relaxed in r²SCAN with the channel's inner planes held. The barriers use this stack's line-up, HSE06 edges for the channel, and dielectric-dependent PBE0 edges for the vibrating glass. The channel is two mirrored halves, whose backs are capped with hydrogen and face each other across a gap.", "check_against_measurements": {"summary": "Barriers for holes were compared with 18 photoemission values from three groups, mostly of simple oxides on GaN. A change of insulator within one group's values was 0.63 eV off, against 1.03 eV for predicting no change, but among the metal oxides alone it was hardly better than predicting no change. Barriers for electrons failed the same check (1.6 eV off, no better than no change), and oxynitrides, the interface's own dipole and the other properties are unchecked.", "properties": {"barrier for holes": {"bar": "missed, with an error in a change of 0.63 eV, where 0.5 was allowed and predicting no change gives 1.03", "least_change_taken_as_resolved": "0.65 eV"}}, "failed": {"barrier for electrons": "an error in a change of 1.63 eV, against a bar of 0.50 and 1.60 for predicting no change"}}, "known_limit": "Against 12 measured cases on GaN and SiC, ten of this method's conduction edges were within about 0.8 eV, as often high as low. MgO's was about 3 eV too low, and that of an oxide of Al and Ti 1.5 eV too high. So a change in the barrier for electrons between insulators was no better than predicting none.", "caveats": ["By our own rule, a cell is partly crystallised if its cations' strongest Bragg peak is over half a perfect crystal's. Glassy ones have 0.15 to 0.4 of it, and some lie between.", "The hybrid's gaps of these glasses can miss those of real films by about 2 eV either way. Silica's is 9.9 eV against a measured 8.9 (Afanas'ev and Stesmans, 2000), and MgO's barriers on GaN are 2.3 eV for holes and 0.1 for electrons, against a measured 1.2 and 2.8 (Supardan and colleagues, 2019)."], "why_null": "On GaN, this method put the conduction edge about 3 eV too low for MgO, and 1.5 eV too high for an oxide of Al and Ti, so it gives no barrier for electrons for insulators like those.", "against_photoemission": "This very pair wasn't compared. In the check's Al₀.₆₄Ti₀.₃₆O₁.₆₈ on GaN, the insulator's conduction edge over the channel's valence edge is 1.55 eV above one group's measured value, and the barrier for holes is 0.66 eV above one group's measured value. This design may miss by another amount.", "quench_ps": 13.8, "partly_crystallised": false, "strongest_bragg_peak_of_the_cations": 0.21, "barriers_ev": {"electrons": null, "holes": 1.402}, "r2scan_gap_at_one_k_point_ev": 2.207, "largest_force_left_ev_angstrom": 0.573, "structure_from_learned_potential": {"lattice_angstrom": [[9.567, 5.524, 0.0], [-9.567, 5.524, 0.0], [0.0, 0.0, 47.849]], "sites_fractional": [["Ga", 0.9929, 0.5007, 0.5847], ["Ga", 0.1707, 0.8348, 0.5854], ["Ga", 0.9991, 0.0018, 0.5869], ["Ga", 0.1581, 0.3272, 0.5866], ["Ga", 0.3251, 0.6608, 0.5865], ["Ga", 0.3361, 0.1634, 0.5861], ["Ga", 0.4917, 0.4944, 0.5859], ["Ga", 0.666, 0.832, 0.5859], ["Ga", 0.5061, 0.0002, 0.5858], ["Ga", 0.6612, 0.3352, 0.5848], ["Ga", 0.8317, 0.6698, 0.5834], ["Ga", 0.8324, 0.1666, 0.5873], ["N", 0.1633, 0.6652, 0.5724], ["N", 0.3373, 0.9989, 0.5724], ["N", 0.1677, 0.1648, 0.5739], ["N", 0.3258, 0.4959, 0.5731], ["N", 0.4957, 0.827, 0.5738], ["N", 0.4946, 0.3317, 0.5717], ["N", 0.6592, 0.6627, 0.5728], ["N", 0.8323, 0.9997, 0.5724], ["N", 0.6681, 0.1703, 0.5731], ["N", 0.8282, 0.5006, 0.5715], ["N", 0.0037, 0.8371, 0.5731], ["N", 0.9959, 0.334, 0.5732], ["Ga", 0.1666, 0.6666, 0.5317], ["Ga", 0.3341, 0.0001, 0.5318], ["Ga", 0.167, 0.1664, 0.5325], ["Ga", 0.3323, 0.4995, 0.5322], ["Ga", 0.4993, 0.8322, 0.5323], ["Ga", 0.4992, 0.3332, 0.5315], ["Ga", 0.665, 0.666, 0.5318], ["Ga", 0.8335, 0.0002, 0.5321], ["Ga", 0.6674, 0.1673, 0.5322], ["Ga", 0.8327, 0.4998, 0.5312], ["Ga", 0.0012, 0.8347, 0.532], ["Ga", 0.9993, 0.333, 0.5322], ["N", 0.0, 0.5, 0.5187], ["N", 0.1667, 0.8333, 0.5187], ["N", 0.0, 0.0, 0.5187], ["N", 0.1667, 0.3333, 0.5187], ["N", 0.3333, 0.6667, 0.5187], ["N", 0.3333, 0.1667, 0.5187], ["N", 0.5, 0.5, 0.5187], ["N", 0.6667, 0.8333, 0.5187], ["N", 0.5, 0.0, 0.5187], ["N", 0.6667, 0.3333, 0.5187], ["N", 0.8333, 0.6667, 0.5187], ["N", 0.8333, 0.1667, 0.5187], ["Ga", 0.0, 0.5, 0.4778], ["Ga", 0.1667, 0.8333, 0.4778], ["Ga", 0.0, 0.0, 0.4778], ["Ga", 0.1667, 0.3333, 0.4778], ["Ga", 0.3333, 0.6667, 0.4778], ["Ga", 0.3333, 0.1667, 0.4778], ["Ga", 0.5, 0.5, 0.4778], ["Ga", 0.6667, 0.8333, 0.4778], ["Ga", 0.5, 0.0, 0.4778], ["Ga", 0.6667, 0.3333, 0.4778], ["Ga", 0.8333, 0.6667, 0.4778], ["Ga", 0.8333, 0.1667, 0.4778], ["N", 0.1667, 0.6667, 0.4644], ["N", 0.3333, 1.0, 0.4644], ["N", 0.1667, 0.1667, 0.4644], ["N", 0.3333, 0.5, 0.4644], ["N", 0.5, 0.8333, 0.4644], ["N", 0.5, 0.3333, 0.4644], ["N", 0.6667, 0.6667, 0.4644], ["N", 0.8333, 1.0, 0.4644], ["N", 0.6667, 0.1667, 0.4644], ["N", 0.8333, 0.5, 0.4644], ["N", 0.0, 0.8333, 0.4644], ["N", 1.0, 0.3333, 0.4644], ["Ga", 0.1667, 0.6667, 0.4235], ["Ga", 0.3333, 1.0, 0.4235], ["Ga", 0.1667, 0.1667, 0.4235], ["Ga", 0.3333, 0.5, 0.4235], ["Ga", 0.5, 0.8333, 0.4235], ["Ga", 0.5, 0.3333, 0.4235], ["Ga", 0.6667, 0.6667, 0.4235], ["Ga", 0.8333, 1.0, 0.4235], ["Ga", 0.6667, 0.1667, 0.4235], ["Ga", 0.8333, 0.5, 0.4235], ["Ga", 0.0, 0.8333, 0.4235], ["Ga", 1.0, 0.3333, 0.4235], ["N", 0.0, 0.5, 0.4102], ["N", 0.1667, 0.8333, 0.4102], ["N", 0.0, 0.0, 0.4102], ["N", 0.1667, 0.3333, 0.4102], ["N", 0.3333, 0.6667, 0.4102], ["N", 0.3333, 0.1667, 0.4102], ["N", 0.5, 0.5, 0.4102], ["N", 0.6667, 0.8333, 0.4102], ["N", 0.5, 0.0, 0.4102], ["N", 0.6667, 0.3333, 0.4102], ["N", 0.8333, 0.6667, 0.4102], ["N", 0.8333, 0.1667, 0.4102], ["Ga", 0.0, 0.5, 0.3693], ["Ga", 0.1667, 0.8333, 0.3693], ["Ga", 0.0, 0.0, 0.3693], ["Ga", 0.1667, 0.3333, 0.3693], ["Ga", 0.3333, 0.6667, 0.3693], ["Ga", 0.3333, 0.1667, 0.3693], ["Ga", 0.5, 0.5, 0.3693], ["Ga", 0.6667, 0.8333, 0.3693], ["Ga", 0.5, 0.0, 0.3693], ["Ga", 0.6667, 0.3333, 0.3693], ["Ga", 0.8333, 0.6667, 0.3693], ["Ga", 0.8333, 0.1667, 0.3693], ["N", 0.1667, 0.6667, 0.3559], ["N", 0.3333, 1.0, 0.3559], ["N", 0.1667, 0.1667, 0.3559], ["N", 0.3333, 0.5, 0.3559], ["N", 0.5, 0.8333, 0.3559], ["N", 0.5, 0.3333, 0.3559], ["N", 0.6667, 0.6667, 0.3559], ["N", 0.8333, 1.0, 0.3559], ["N", 0.6667, 0.1667, 0.3559], ["N", 0.8333, 0.5, 0.3559], ["N", 0.0, 0.8333, 0.3559], ["N", 1.0, 0.3333, 0.3559], ["H", 0.3333, 1.0, 0.3346], ["H", 0.1667, 0.1667, 0.3346], ["H", 0.3333, 0.5, 0.3346], ["H", 0.5, 0.8333, 0.3346], ["H", 0.6667, 0.6667, 0.3346], ["H", 0.6667, 0.1667, 0.3346], ["H", 0.8333, 0.5, 0.3346], ["H", 0.0, 0.8333, 0.3346], ["H", 1.0, 0.3333, 0.3346], ["Ga", 0.0065, 0.4976, 0.9987], ["Ga", 0.1686, 0.8292, 0.9977], ["Ga", 0.0054, 0.999, 0.0003], ["Ga", 0.1691, 0.3292, 0.001], ["Ga", 0.3388, 0.6656, 0.9997], ["Ga", 0.3362, 0.1658, 0.9994], ["Ga", 0.5054, 0.5024, 0.0034], ["Ga", 0.6746, 0.8363, 0.0012], ["Ga", 0.5094, 0.0077, 0.9971], ["Ga", 0.672, 0.3335, 0.0026], ["Ga", 0.8404, 0.6695, 0.0025], ["Ga", 0.8392, 0.1664, 0.002], ["N", 0.1716, 0.664, 0.0126], ["N", 0.3383, 0.9983, 0.0113], ["N", 0.1709, 0.1654, 0.014], ["N", 0.3351, 0.4985, 0.0135], ["N", 0.504, 0.8362, 0.0116], ["N", 0.5025, 0.3326, 0.0142], ["N", 0.6722, 0.6699, 0.0152], ["N", 0.8395, 0.0014, 0.0148], ["N", 0.6722, 0.1676, 0.0143], ["N", 0.8424, 0.5016, 0.0134], ["N", 0.0079, 0.8327, 0.0142], ["N", 0.0049, 0.3337, 0.0138], ["Ga", 0.167, 0.6666, 0.0536], ["Ga", 0.3339, 0.9993, 0.0531], ["Ga", 0.1671, 0.1661, 0.0544], ["Ga", 0.3329, 0.5, 0.0546], ["Ga", 0.5004, 0.8344, 0.0535], ["Ga", 0.4995, 0.3323, 0.0547], ["Ga", 0.6678, 0.6678, 0.0553], ["Ga", 0.8346, 0.0002, 0.0548], ["Ga", 0.6668, 0.1659, 0.0547], ["Ga", 0.8353, 0.5005, 0.0544], ["Ga", 0.0019, 0.8338, 0.0544], ["Ga", 0.0006, 0.3339, 0.0545], ["N", 0.0, 0.5, 0.0677], ["N", 0.1667, 0.8333, 0.0677], ["N", 0.0, 0.0, 0.0677], ["N", 0.1667, 0.3333, 0.0677], ["N", 0.3333, 0.6667, 0.0677], ["N", 0.3333, 0.1667, 0.0677], ["N", 0.5, 0.5, 0.0677], ["N", 0.6667, 0.8333, 0.0677], ["N", 0.5, 0.0, 0.0677], ["N", 0.6667, 0.3333, 0.0677], ["N", 0.8333, 0.6667, 0.0677], ["N", 0.8333, 0.1667, 0.0677], ["Ga", 0.0, 0.5, 0.1086], ["Ga", 0.1667, 0.8333, 0.1086], ["Ga", 0.0, 0.0, 0.1086], ["Ga", 0.1667, 0.3333, 0.1086], ["Ga", 0.3333, 0.6667, 0.1086], ["Ga", 0.3333, 0.1667, 0.1086], ["Ga", 0.5, 0.5, 0.1086], ["Ga", 0.6667, 0.8333, 0.1086], ["Ga", 0.5, 0.0, 0.1086], ["Ga", 0.6667, 0.3333, 0.1086], ["Ga", 0.8333, 0.6667, 0.1086], ["Ga", 0.8333, 0.1667, 0.1086], ["N", 0.1667, 0.6667, 0.1219], ["N", 0.3333, 1.0, 0.1219], ["N", 0.1667, 0.1667, 0.1219], ["N", 0.3333, 0.5, 0.1219], ["N", 0.5, 0.8333, 0.1219], ["N", 0.5, 0.3333, 0.1219], ["N", 0.6667, 0.6667, 0.1219], ["N", 0.8333, 1.0, 0.1219], ["N", 0.6667, 0.1667, 0.1219], ["N", 0.8333, 0.5, 0.1219], ["N", 0.0, 0.8333, 0.1219], ["N", 1.0, 0.3333, 0.1219], ["Ga", 0.1667, 0.6667, 0.1628], ["Ga", 0.3333, 1.0, 0.1628], ["Ga", 0.1667, 0.1667, 0.1628], ["Ga", 0.3333, 0.5, 0.1628], ["Ga", 0.5, 0.8333, 0.1628], ["Ga", 0.5, 0.3333, 0.1628], ["Ga", 0.6667, 0.6667, 0.1628], ["Ga", 0.8333, 1.0, 0.1628], ["Ga", 0.6667, 0.1667, 0.1628], ["Ga", 0.8333, 0.5, 0.1628], ["Ga", 0.0, 0.8333, 0.1628], ["Ga", 1.0, 0.3333, 0.1628], ["N", 0.0, 0.5, 0.1762], ["N", 0.1667, 0.8333, 0.1762], ["N", 0.0, 0.0, 0.1762], ["N", 0.1667, 0.3333, 0.1762], ["N", 0.3333, 0.6667, 0.1762], ["N", 0.3333, 0.1667, 0.1762], ["N", 0.5, 0.5, 0.1762], ["N", 0.6667, 0.8333, 0.1762], ["N", 0.5, 0.0, 0.1762], ["N", 0.6667, 0.3333, 0.1762], ["N", 0.8333, 0.6667, 0.1762], ["N", 0.8333, 0.1667, 0.1762], ["Ga", 0.0, 0.5, 0.2171], ["Ga", 0.1667, 0.8333, 0.2171], ["Ga", 0.0, 0.0, 0.2171], ["Ga", 0.1667, 0.3333, 0.2171], ["Ga", 0.3333, 0.6667, 0.2171], ["Ga", 0.3333, 0.1667, 0.2171], ["Ga", 0.5, 0.5, 0.2171], ["Ga", 0.6667, 0.8333, 0.2171], ["Ga", 0.5, 0.0, 0.2171], ["Ga", 0.6667, 0.3333, 0.2171], ["Ga", 0.8333, 0.6667, 0.2171], ["Ga", 0.8333, 0.1667, 0.2171], ["N", 0.1667, 0.6667, 0.2305], ["N", 0.3333, 1.0, 0.2305], ["N", 0.1667, 0.1667, 0.2305], ["N", 0.3333, 0.5, 0.2305], ["N", 0.5, 0.8333, 0.2305], ["N", 0.5, 0.3333, 0.2305], ["N", 0.6667, 0.6667, 0.2305], ["N", 0.8333, 1.0, 0.2305], ["N", 0.6667, 0.1667, 0.2305], ["N", 0.8333, 0.5, 0.2305], ["N", 0.0, 0.8333, 0.2305], ["N", 1.0, 0.3333, 0.2305], ["H", 0.3333, 1.0, 0.2518], ["H", 0.1667, 0.1667, 0.2518], ["H", 0.3333, 0.5, 0.2518], ["H", 0.5, 0.8333, 0.2518], ["H", 0.6667, 0.6667, 0.2518], ["H", 0.6667, 0.1667, 0.2518], ["H", 0.8333, 0.5, 0.2518], ["H", 0.0, 0.8333, 0.2518], ["H", 1.0, 0.3333, 0.2518], ["Al", 0.3841, 0.8242, 0.8043], ["O", 0.354, 0.4095, 0.9229], ["O", 0.1531, 0.3067, 0.9617], ["O", 0.5862, 0.9175, 0.6737], ["Ti", 0.0577, 0.2809, 0.731], ["Al", 0.6159, 0.3189, 0.7545], ["O", 0.3327, 0.6421, 0.9597], ["O", 0.3276, 0.5044, 0.7701], ["Al", 0.1268, 0.0726, 0.781], ["O", 0.5604, 0.8847, 0.8167], ["Al", 0.8298, 0.4776, 0.8083], ["O", 0.4261, 0.8377, 0.8688], ["Al", 0.8139, 0.1305, 0.8925], ["O", 0.0887, 0.0793, 0.8186], ["O", 0.4256, 0.8306, 0.7671], ["O", 0.1697, 0.1217, 0.9163], ["O", 0.7345, 0.6125, 0.7203], ["O", 0.1923, 0.9035, 0.8926], ["O", 0.8556, 0.7928, 0.6717], ["O", 0.9982, 0.9705, 0.9634], ["Al", 0.1464, 0.6617, 0.6379], ["Ti", 0.2704, 0.9978, 0.9234], ["Al", 0.5551, 0.0088, 0.7554], ["Al", 0.7013, 0.0178, 0.9477], ["O", 0.8908, 0.183, 0.7139], ["O", 0.2201, 0.8367, 0.6235], ["O", 0.8329, 0.0314, 0.6668], ["O", 0.2078, 0.2635, 0.8652], ["O", 0.1385, 0.4634, 0.7181], ["O", 0.7999, 0.8566, 0.8085], ["O", 0.7125, 0.9738, 0.913], ["O", 0.5726, 0.0583, 0.9599], ["O", 0.9829, 0.3399, 0.7625], ["O", 0.3431, 0.9555, 0.811], ["O", 0.5271, 0.9984, 0.6245], ["Al", 0.6865, 0.8962, 0.7905], ["O", 0.1603, 0.7889, 0.9604], ["O", 0.0382, 0.4808, 0.9594], ["Al", 0.0044, 0.3099, 0.9459], ["O", 0.5264, 0.53, 0.9648], ["Ti", 0.441, 0.1357, 0.8045], ["O", 0.3028, 0.7372, 0.705], ["O", 0.7845, 0.4147, 0.7721], ["O", 0.6054, 0.7259, 0.7711], ["O", 0.1389, 0.3119, 0.6256], ["O", 0.8724, 0.3739, 0.8272], ["Al", 0.763, 0.1967, 0.83], ["O", 0.709, 0.0236, 0.7669], ["O", 0.5428, 0.6541, 0.9128], ["O", 0.1837, 0.6285, 0.9096], ["O", 0.6965, 0.8451, 0.8628], ["Al", 0.8165, 0.5293, 0.6369], ["O", 0.1098, 0.9184, 0.7716], ["O", 0.7362, 0.2212, 0.9142], ["O", 0.7554, 0.4942, 0.6693], ["O", 0.42, 0.3059, 0.6729], ["O", 0.3109, 0.4813, 0.6748], ["Al", 0.0173, 0.7413, 0.773], ["O", 0.437, 0.4496, 0.6237], ["O", 0.0906, 0.6397, 0.6718], ["O", 0.689, 0.8463, 0.6246], ["O", 0.6169, 0.4251, 0.9198], ["Al", 0.3716, 0.9961, 0.6388], ["O", 0.4412, 0.1439, 0.913], ["O", 0.5692, 0.9952, 0.7195], ["O", 0.9781, 0.5445, 0.6222], ["Ti", 0.8715, 0.7879, 0.7074], ["O", 0.7067, 0.0991, 0.8617], ["Al", 0.4274, 0.5756, 0.9412], ["Al", 0.0874, 0.1761, 0.8919], ["Al", 0.2756, 0.505, 0.8054], ["O", 0.2592, 0.3064, 0.7258], ["Al", 0.4426, 0.9051, 0.6931], ["O", 0.9308, 0.0732, 0.8739], ["O", 0.0417, 0.1535, 0.764], ["O", 0.8287, 0.8003, 0.9142], ["Al", 0.1805, 0.6524, 0.9454], ["Ti", 0.9014, 0.9568, 0.841], ["O", 0.3638, 0.9754, 0.6736], ["Al", 0.4886, 0.3293, 0.6405], ["Ti", 0.6045, 0.2364, 0.9311], ["O", 0.7051, 0.8672, 0.9628], ["O", 0.1328, 0.3361, 0.8108], ["O", 0.8335, 0.1482, 0.6253], ["O", 0.8039, 0.9004, 0.7195], ["Ti", 0.0931, 0.6621, 0.709], ["O", 0.8509, 0.1159, 0.8143], ["O", 0.984, 0.9994, 0.6259], ["Ti", 0.7477, 0.0104, 0.7032], ["Al", 0.8381, 0.7156, 0.8124], ["Al", 0.2918, 0.4646, 0.6388], ["O", 0.2751, 0.6541, 0.8118], ["O", 0.9239, 0.8153, 0.8451], ["Al", 0.6703, 0.5104, 0.9516], ["Al", 0.9385, 0.4636, 0.7513], ["Al", 0.3095, 0.5776, 0.7043], ["O", 0.8351, 0.7016, 0.7713], ["O", 0.4579, 0.6309, 0.7237], ["Al", 0.2797, 0.3049, 0.6882], ["O", 0.3023, 0.2172, 0.7817], ["Al", 0.695, 0.81, 0.8986], ["Al", 0.9806, 0.2281, 0.7904], ["O", 0.6367, 0.3129, 0.7199], ["O", 0.3845, 0.1547, 0.6236], ["Al", 0.6712, 0.6223, 0.7551], ["O", 0.6069, 0.1797, 0.8167], ["O", 0.9131, 0.4956, 0.7159], ["O", 0.7013, 0.5304, 0.8178], ["O", 0.5128, 0.1419, 0.7658], ["Al", 0.5112, 0.4782, 0.9009], ["O", 0.6752, 0.3616, 0.9647], ["O", 0.3891, 0.4599, 0.8222], ["O", 0.3579, 0.8879, 0.9241], ["O", 0.9926, 0.2486, 0.9112], ["O", 0.3295, 0.1693, 0.9612], ["Al", 0.3566, 0.3639, 0.7583], ["Al", 0.4407, 0.6802, 0.7568], ["O", 0.072, 0.6403, 0.7542], ["Al", 0.533, 0.4459, 0.8342], ["O", 0.5437, 0.4357, 0.7598], ["Al", 0.7467, 0.4652, 0.7039], ["Al", 0.6821, 0.9915, 0.6424], ["O", 0.0394, 0.7913, 0.7127], ["Al", 0.8505, 0.8355, 0.9487], ["O", 0.9648, 0.6561, 0.8065], ["O", 0.8127, 0.6677, 0.9638], ["O", 0.5566, 0.4954, 0.8678], ["Ti", 0.2418, 0.2591, 0.8296], ["Al", 0.5899, 0.9143, 0.8532], ["Ti", 0.2836, 0.7968, 0.8919], ["Al", 0.9956, 0.1507, 0.6474], ["O", 0.4202, 0.2562, 0.8308], ["O", 0.1092, 0.2032, 0.6764], ["O", 0.2704, 0.6083, 0.6253], ["O", 0.8544, 0.17, 0.9627], ["O", 0.6564, 0.3851, 0.6219], ["Al", 0.8375, 0.8383, 0.6385], ["O", 0.8304, 0.6864, 0.622], ["Al", 0.254, 0.2491, 0.9418]]}, "structure_after_r2scan": {"lattice_angstrom": [[9.567, 5.524, 0.0], [-9.567, 5.524, 0.0], [0.0, 0.0, 47.849]], "sites_fractional": [["Ga", 0.9947, 0.5014, 0.5853], ["Ga", 0.1687, 0.8339, 0.5866], ["Ga", 0.9977, 0.0017, 0.5882], ["Ga", 0.1572, 0.3264, 0.5873], ["Ga", 0.3221, 0.6616, 0.588], ["Ga", 0.3395, 0.1679, 0.5876], ["Ga", 0.4931, 0.4964, 0.5868], ["Ga", 0.6641, 0.8323, 0.5855], ["Ga", 0.5037, 0.0011, 0.5859], ["Ga", 0.6647, 0.3377, 0.5856], ["Ga", 0.8314, 0.6667, 0.5848], ["Ga", 0.8312, 0.1669, 0.5872], ["N", 0.164, 0.6671, 0.5725], ["N", 0.3349, 0.9997, 0.5731], ["N", 0.1674, 0.1642, 0.5747], ["N", 0.3255, 0.4972, 0.574], ["N", 0.4936, 0.8274, 0.574], ["N", 0.4966, 0.3344, 0.5721], ["N", 0.6609, 0.6637, 0.5732], ["N", 0.8324, 0.0001, 0.5725], ["N", 0.6671, 0.1702, 0.5731], ["N", 0.831, 0.5022, 0.5713], ["N", 0.002, 0.837, 0.574], ["N", 0.9962, 0.3337, 0.5733], ["Ga", 0.1668, 0.667, 0.5321], ["Ga", 0.3336, 0.0003, 0.5324], ["Ga", 0.167, 0.1661, 0.533], ["Ga", 0.3321, 0.4998, 0.5328], ["Ga", 0.4986, 0.832, 0.5326], ["Ga", 0.4994, 0.3334, 0.532], ["Ga", 0.6654, 0.6658, 0.5322], ["Ga", 0.8338, 0.0004, 0.5322], ["Ga", 0.6672, 0.1676, 0.5323], ["Ga", 0.833, 0.5002, 0.5314], ["Ga", 0.0009, 0.8346, 0.5326], ["Ga", 0.9994, 0.3333, 0.5324], ["N", 0.0, 0.5, 0.5187], ["N", 0.1667, 0.8333, 0.5187], ["N", 0.0, 0.0, 0.5187], ["N", 0.1667, 0.3333, 0.5187], ["N", 0.3333, 0.6667, 0.5187], ["N", 0.3333, 0.1667, 0.5187], ["N", 0.5, 0.5, 0.5187], ["N", 0.6667, 0.8333, 0.5187], ["N", 0.5, 0.0, 0.5187], ["N", 0.6667, 0.3333, 0.5187], ["N", 0.8333, 0.6667, 0.5187], ["N", 0.8333, 0.1667, 0.5187], ["Ga", 0.0, 0.5, 0.4778], ["Ga", 0.1667, 0.8333, 0.4778], ["Ga", 0.0, 0.0, 0.4778], ["Ga", 0.1667, 0.3333, 0.4778], ["Ga", 0.3333, 0.6667, 0.4778], ["Ga", 0.3333, 0.1667, 0.4778], ["Ga", 0.5, 0.5, 0.4778], ["Ga", 0.6667, 0.8333, 0.4778], ["Ga", 0.5, 0.0, 0.4778], ["Ga", 0.6667, 0.3333, 0.4778], ["Ga", 0.8333, 0.6667, 0.4778], ["Ga", 0.8333, 0.1667, 0.4778], ["N", 0.1667, 0.6667, 0.4644], ["N", 0.3333, 1.0, 0.4644], ["N", 0.1667, 0.1667, 0.4644], ["N", 0.3333, 0.5, 0.4644], ["N", 0.5, 0.8333, 0.4644], ["N", 0.5, 0.3333, 0.4644], ["N", 0.6667, 0.6667, 0.4644], ["N", 0.8333, 1.0, 0.4644], ["N", 0.6667, 0.1667, 0.4644], ["N", 0.8333, 0.5, 0.4644], ["N", 0.0, 0.8333, 0.4644], ["N", 1.0, 0.3333, 0.4644], ["Ga", 0.1667, 0.6667, 0.4235], ["Ga", 0.3333, 1.0, 0.4235], ["Ga", 0.1667, 0.1667, 0.4235], ["Ga", 0.3333, 0.5, 0.4235], ["Ga", 0.5, 0.8333, 0.4235], ["Ga", 0.5, 0.3333, 0.4235], ["Ga", 0.6667, 0.6667, 0.4235], ["Ga", 0.8333, 1.0, 0.4235], ["Ga", 0.6667, 0.1667, 0.4235], ["Ga", 0.8333, 0.5, 0.4235], ["Ga", 0.0, 0.8333, 0.4235], ["Ga", 1.0, 0.3333, 0.4235], ["N", 0.0, 0.5, 0.4102], ["N", 0.1667, 0.8333, 0.4102], ["N", 0.0, 0.0, 0.4102], ["N", 0.1667, 0.3333, 0.4102], ["N", 0.3333, 0.6667, 0.4102], ["N", 0.3333, 0.1667, 0.4102], ["N", 0.5, 0.5, 0.4102], ["N", 0.6667, 0.8333, 0.4102], ["N", 0.5, 0.0, 0.4102], ["N", 0.6667, 0.3333, 0.4102], ["N", 0.8333, 0.6667, 0.4102], ["N", 0.8333, 0.1667, 0.4102], ["Ga", 0.0, 0.5, 0.3693], ["Ga", 0.1667, 0.8333, 0.3693], ["Ga", 0.0, 0.0, 0.3693], ["Ga", 0.1667, 0.3333, 0.3693], ["Ga", 0.3333, 0.6667, 0.3693], ["Ga", 0.3333, 0.1667, 0.3693], ["Ga", 0.5, 0.5, 0.3693], ["Ga", 0.6667, 0.8333, 0.3693], ["Ga", 0.5, 0.0, 0.3693], ["Ga", 0.6667, 0.3333, 0.3693], ["Ga", 0.8333, 0.6667, 0.3693], ["Ga", 0.8333, 0.1667, 0.3693], ["N", 0.1667, 0.6667, 0.3559], ["N", 0.3333, 1.0, 0.3559], ["N", 0.1667, 0.1667, 0.3559], ["N", 0.3333, 0.5, 0.3559], ["N", 0.5, 0.8333, 0.3559], ["N", 0.5, 0.3333, 0.3559], ["N", 0.6667, 0.6667, 0.3559], ["N", 0.8333, 1.0, 0.3559], ["N", 0.6667, 0.1667, 0.3559], ["N", 0.8333, 0.5, 0.3559], ["N", 0.0, 0.8333, 0.3559], ["N", 1.0, 0.3333, 0.3559], ["H", 0.3333, 1.0, 0.3346], ["H", 0.1667, 0.1667, 0.3346], ["H", 0.3333, 0.5, 0.3346], ["H", 0.5, 0.8333, 0.3346], ["H", 0.6667, 0.6667, 0.3346], ["H", 0.6667, 0.1667, 0.3346], ["H", 0.8333, 0.5, 0.3346], ["H", 0.0, 0.8333, 0.3346], ["H", 1.0, 0.3333, 0.3346], ["Ga", 0.0052, 0.4997, 0.9986], ["Ga", 0.1655, 0.8264, 0.9983], ["Ga", 0.0038, 0.9994, 0.9999], ["Ga", 0.1656, 0.3286, 0.0004], ["Ga", 0.3355, 0.6653, 0.9996], ["Ga", 0.3353, 0.1687, 0.9975], ["Ga", 0.5031, 0.5029, 0.0028], ["Ga", 0.6725, 0.8361, 0.0008], ["Ga", 0.5049, 0.0054, 0.9968], ["Ga", 0.6691, 0.3343, 0.0009], ["Ga", 0.8399, 0.6712, 0.0015], ["Ga", 0.8355, 0.1661, 0.0016], ["N", 0.1705, 0.6619, 0.0138], ["N", 0.3353, 0.9998, 0.0105], ["N", 0.1701, 0.1662, 0.0133], ["N", 0.3326, 0.4977, 0.0131], ["N", 0.5019, 0.835, 0.0117], ["N", 0.5014, 0.3337, 0.0136], ["N", 0.671, 0.67, 0.0148], ["N", 0.8373, 0.0018, 0.0145], ["N", 0.6691, 0.1687, 0.0136], ["N", 0.8397, 0.5018, 0.0126], ["N", 0.0055, 0.8335, 0.0142], ["N", 0.0021, 0.3333, 0.0135], ["Ga", 0.1669, 0.666, 0.0541], ["Ga", 0.3335, 0.9999, 0.0526], ["Ga", 0.1673, 0.1662, 0.0539], ["Ga", 0.3325, 0.4998, 0.0543], ["Ga", 0.5, 0.8341, 0.0534], ["Ga", 0.4994, 0.3324, 0.0543], ["Ga", 0.6677, 0.6678, 0.055], ["Ga", 0.8343, 0.0003, 0.0546], ["Ga", 0.6664, 0.1664, 0.0542], ["Ga", 0.8348, 0.5004, 0.0539], ["Ga", 0.0013, 0.8337, 0.0543], ["Ga", 0.0004, 0.3338, 0.0543], ["N", 0.0, 0.5, 0.0677], ["N", 0.1667, 0.8333, 0.0677], ["N", 0.0, 0.0, 0.0677], ["N", 0.1667, 0.3333, 0.0677], ["N", 0.3333, 0.6667, 0.0677], ["N", 0.3333, 0.1667, 0.0677], ["N", 0.5, 0.5, 0.0677], ["N", 0.6667, 0.8333, 0.0677], ["N", 0.5, 0.0, 0.0677], ["N", 0.6667, 0.3333, 0.0677], ["N", 0.8333, 0.6667, 0.0677], ["N", 0.8333, 0.1667, 0.0677], ["Ga", 0.0, 0.5, 0.1086], ["Ga", 0.1667, 0.8333, 0.1086], ["Ga", 0.0, 0.0, 0.1086], ["Ga", 0.1667, 0.3333, 0.1086], ["Ga", 0.3333, 0.6667, 0.1086], ["Ga", 0.3333, 0.1667, 0.1086], ["Ga", 0.5, 0.5, 0.1086], ["Ga", 0.6667, 0.8333, 0.1086], ["Ga", 0.5, 0.0, 0.1086], ["Ga", 0.6667, 0.3333, 0.1086], ["Ga", 0.8333, 0.6667, 0.1086], ["Ga", 0.8333, 0.1667, 0.1086], ["N", 0.1667, 0.6667, 0.1219], ["N", 0.3333, 1.0, 0.1219], ["N", 0.1667, 0.1667, 0.1219], ["N", 0.3333, 0.5, 0.1219], ["N", 0.5, 0.8333, 0.1219], ["N", 0.5, 0.3333, 0.1219], ["N", 0.6667, 0.6667, 0.1219], ["N", 0.8333, 1.0, 0.1219], ["N", 0.6667, 0.1667, 0.1219], ["N", 0.8333, 0.5, 0.1219], ["N", 0.0, 0.8333, 0.1219], ["N", 1.0, 0.3333, 0.1219], ["Ga", 0.1667, 0.6667, 0.1628], ["Ga", 0.3333, 1.0, 0.1628], ["Ga", 0.1667, 0.1667, 0.1628], ["Ga", 0.3333, 0.5, 0.1628], ["Ga", 0.5, 0.8333, 0.1628], ["Ga", 0.5, 0.3333, 0.1628], ["Ga", 0.6667, 0.6667, 0.1628], ["Ga", 0.8333, 1.0, 0.1628], ["Ga", 0.6667, 0.1667, 0.1628], ["Ga", 0.8333, 0.5, 0.1628], ["Ga", 0.0, 0.8333, 0.1628], ["Ga", 1.0, 0.3333, 0.1628], ["N", 0.0, 0.5, 0.1762], ["N", 0.1667, 0.8333, 0.1762], ["N", 0.0, 0.0, 0.1762], ["N", 0.1667, 0.3333, 0.1762], ["N", 0.3333, 0.6667, 0.1762], ["N", 0.3333, 0.1667, 0.1762], ["N", 0.5, 0.5, 0.1762], ["N", 0.6667, 0.8333, 0.1762], ["N", 0.5, 0.0, 0.1762], ["N", 0.6667, 0.3333, 0.1762], ["N", 0.8333, 0.6667, 0.1762], ["N", 0.8333, 0.1667, 0.1762], ["Ga", 0.0, 0.5, 0.2171], ["Ga", 0.1667, 0.8333, 0.2171], ["Ga", 0.0, 0.0, 0.2171], ["Ga", 0.1667, 0.3333, 0.2171], ["Ga", 0.3333, 0.6667, 0.2171], ["Ga", 0.3333, 0.1667, 0.2171], ["Ga", 0.5, 0.5, 0.2171], ["Ga", 0.6667, 0.8333, 0.2171], ["Ga", 0.5, 0.0, 0.2171], ["Ga", 0.6667, 0.3333, 0.2171], ["Ga", 0.8333, 0.6667, 0.2171], ["Ga", 0.8333, 0.1667, 0.2171], ["N", 0.1667, 0.6667, 0.2305], ["N", 0.3333, 1.0, 0.2305], ["N", 0.1667, 0.1667, 0.2305], ["N", 0.3333, 0.5, 0.2305], ["N", 0.5, 0.8333, 0.2305], ["N", 0.5, 0.3333, 0.2305], ["N", 0.6667, 0.6667, 0.2305], ["N", 0.8333, 1.0, 0.2305], ["N", 0.6667, 0.1667, 0.2305], ["N", 0.8333, 0.5, 0.2305], ["N", 0.0, 0.8333, 0.2305], ["N", 1.0, 0.3333, 0.2305], ["H", 0.3333, 1.0, 0.2518], ["H", 0.1667, 0.1667, 0.2518], ["H", 0.3333, 0.5, 0.2518], ["H", 0.5, 0.8333, 0.2518], ["H", 0.6667, 0.6667, 0.2518], ["H", 0.6667, 0.1667, 0.2518], ["H", 0.8333, 0.5, 0.2518], ["H", 0.0, 0.8333, 0.2518], ["H", 1.0, 0.3333, 0.2518], ["Al", 0.3562, 0.8269, 0.8048], ["O", 0.3501, 0.4203, 0.9217], ["O", 0.1431, 0.3042, 0.9609], ["O", 0.5612, 0.903, 0.6728], ["Ti", 0.0226, 0.2735, 0.7269], ["Al", 0.5776, 0.3169, 0.7538], ["O", 0.3243, 0.6416, 0.9592], ["O", 0.2986, 0.5136, 0.7669], ["Al", 0.0961, 0.0724, 0.7785], ["O", 0.5336, 0.8851, 0.8166], ["Al", 0.8024, 0.4782, 0.8052], ["O", 0.4217, 0.84, 0.8725], ["Al", 0.7988, 0.1372, 0.8912], ["O", 0.0605, 0.0822, 0.816], ["O", 0.3886, 0.8352, 0.7675], ["O", 0.162, 0.1391, 0.913], ["O", 0.6796, 0.6067, 0.7189], ["O", 0.2065, 0.9274, 0.8784], ["O", 0.8072, 0.7821, 0.6727], ["O", 0.9959, 0.9764, 0.9629], ["Al", 0.1355, 0.6676, 0.643], ["Ti", 0.2679, 0.0384, 0.9076], ["Al", 0.5164, 0.0078, 0.7539], ["Al", 0.691, 0.0142, 0.9477], ["O", 0.8475, 0.1845, 0.713], ["O", 0.2135, 0.8389, 0.6252], ["O", 0.8095, 0.0345, 0.6679], ["O", 0.1893, 0.2748, 0.862], ["O", 0.0889, 0.4565, 0.7138], ["O", 0.7687, 0.8557, 0.8062], ["O", 0.7028, 0.9819, 0.9122], ["O", 0.5566, 0.0417, 0.9595], ["O", 0.9522, 0.34, 0.7592], ["O", 0.3133, 0.9553, 0.8124], ["O", 0.5211, 0.9993, 0.6246], ["Al", 0.6565, 0.9, 0.7889], ["O", 0.1306, 0.7559, 0.9636], ["O", 0.0262, 0.4708, 0.9592], ["Al", 0.9927, 0.3043, 0.9457], ["O", 0.5227, 0.537, 0.9642], ["Ti", 0.414, 0.134, 0.8047], ["O", 0.2278, 0.7068, 0.6856], ["O", 0.7512, 0.4132, 0.7691], ["O", 0.5695, 0.7287, 0.7676], ["O", 0.1383, 0.3112, 0.6263], ["O", 0.8466, 0.3747, 0.8236], ["Al", 0.7397, 0.1986, 0.8283], ["O", 0.671, 0.0248, 0.7654], ["O", 0.542, 0.6646, 0.9122], ["O", 0.1766, 0.6396, 0.9098], ["O", 0.6844, 0.852, 0.8618], ["Al", 0.8267, 0.5387, 0.6418], ["O", 0.0832, 0.9194, 0.7689], ["O", 0.7253, 0.2331, 0.912], ["O", 0.6809, 0.4735, 0.6665], ["O", 0.3925, 0.3022, 0.6718], ["O", 0.289, 0.4752, 0.6747], ["Al", 0.9874, 0.7421, 0.7689], ["O", 0.4462, 0.464, 0.625], ["O", 0.9844, 0.6306, 0.6661], ["O", 0.6814, 0.8462, 0.6242], ["O", 0.6185, 0.4449, 0.9178], ["Al", 0.368, 0.0039, 0.6391], ["O", 0.4466, 0.1813, 0.9039], ["O", 0.5256, 0.9804, 0.7181], ["O", 0.9822, 0.5408, 0.6222], ["Ti", 0.825, 0.7845, 0.7083], ["O", 0.689, 0.1028, 0.8604], ["Al", 0.4258, 0.5843, 0.9406], ["Al", 0.0722, 0.1911, 0.8891], ["Al", 0.2491, 0.5096, 0.803], ["O", 0.2353, 0.3167, 0.725], ["Al", 0.4091, 0.8785, 0.6906], ["O", 0.9156, 0.0831, 0.8716], ["O", 0.0084, 0.1511, 0.761], ["O", 0.8295, 0.8178, 0.9129], ["Al", 0.1632, 0.6405, 0.9458], ["Ti", 0.8769, 0.9614, 0.8384], ["O", 0.3521, 0.9773, 0.6737], ["Al", 0.5136, 0.3567, 0.6448], ["Ti", 0.5955, 0.2554, 0.9271], ["O", 0.7011, 0.8668, 0.9621], ["O", 0.1065, 0.3396, 0.8073], ["O", 0.8275, 0.1471, 0.6252], ["O", 0.7716, 0.9045, 0.7206], ["Ti", 0.0342, 0.6565, 0.7047], ["O", 0.8246, 0.1166, 0.8117], ["O", 0.9727, 0.9984, 0.6277], ["Ti", 0.7107, 0.0085, 0.7028], ["Al", 0.8135, 0.7195, 0.8096], ["Al", 0.292, 0.4677, 0.6385], ["O", 0.2497, 0.6563, 0.8124], ["O", 0.9022, 0.8208, 0.8414], ["Al", 0.6657, 0.5184, 0.9508], ["Al", 0.8997, 0.4555, 0.7469], ["Al", 0.2558, 0.5691, 0.6997], ["O", 0.8075, 0.7086, 0.7675], ["O", 0.398, 0.6841, 0.7188], ["Al", 0.2559, 0.3022, 0.6881], ["O", 0.268, 0.2199, 0.7803], ["Al", 0.6918, 0.8219, 0.8978], ["Al", 0.9518, 0.2315, 0.7873], ["O", 0.5869, 0.3066, 0.719], ["O", 0.3938, 0.1661, 0.6245], ["Al", 0.6365, 0.6212, 0.7554], ["O", 0.5797, 0.1777, 0.8165], ["O", 0.8585, 0.4918, 0.7121], ["O", 0.6751, 0.5336, 0.8148], ["O", 0.4778, 0.1408, 0.7656], ["Al", 0.5056, 0.4907, 0.8991], ["O", 0.6655, 0.3652, 0.9628], ["O", 0.365, 0.4635, 0.8183], ["O", 0.3139, 0.9159, 0.9224], ["O", 0.9789, 0.2547, 0.9102], ["O", 0.3411, 0.1969, 0.9595], ["Al", 0.3233, 0.3673, 0.7579], ["Al", 0.4039, 0.6906, 0.7544], ["O", 0.0321, 0.6363, 0.748], ["Al", 0.5068, 0.4496, 0.8318], ["O", 0.51, 0.4372, 0.76], ["Al", 0.6861, 0.4588, 0.7023], ["Al", 0.667, 0.9863, 0.6425], ["O", 0.9992, 0.7931, 0.7113], ["Al", 0.8496, 0.8419, 0.9478], ["O", 0.9364, 0.6565, 0.8022], ["O", 0.8095, 0.6737, 0.9628], ["O", 0.5338, 0.4981, 0.8653], ["Ti", 0.2148, 0.2622, 0.8261], ["Al", 0.5739, 0.9172, 0.8528], ["Ti", 0.2691, 0.8047, 0.8912], ["Al", 0.9749, 0.1495, 0.6483], ["O", 0.3934, 0.2602, 0.8287], ["O", 0.0759, 0.2052, 0.68], ["O", 0.2658, 0.6119, 0.627], ["O", 0.8431, 0.1668, 0.9622], ["O", 0.6712, 0.3909, 0.6219], ["Al", 0.8251, 0.8333, 0.6385], ["O", 0.832, 0.6881, 0.6234], ["Al", 0.2504, 0.2596, 0.9405]]}, "definitions": "The barrier for holes is the channel's valence edge less the insulator's, and that for electrons is the insulator's conduction edge less the channel's. By our own rule, the glass's valence edge passes over one filled level for every 20 anions, which in oxides usually puts it 0.2 to 0.7 eV under the highest, and with nitrogen can put it further. Its conduction edge passes over up to as many empty levels that are spread over fewer than ten atoms.", "run_times": ["r²SCAN and HSE06 on the channel's crystal (4 atoms): 11 s on 16 vCPUs (Intel Xeon).", "melt, quench and vibrations of the glass with PET-MAD, 6 runs (117 atoms): 1,139 to 1,204 s each on 4 vCPUs (Intel Xeon).", "r²SCAN relaxation of the glass in the DFT code, 6 runs (117 atoms): 172 to 680 s each on 16 vCPUs (AMD EPYC, Intel Xeon).", "levels of the glass in the DFT code, once with HSE06 and twice with dielectric-dependent PBE0, 6 runs (117 atoms): 210 to 465 s each on 16 vCPUs (AMD EPYC).", "melt and quench of the insulator on the channel with PET-MAD, 10 runs (307 atoms): 902 to 2,682 s each on 16 vCPUs (AMD EPYC, Intel Xeon).", "r²SCAN relaxation of the stack in the DFT code, 10 runs (397 atoms): 417 to 800 s each on 16 vCPUs (AMD EPYC, Intel Xeon)."]}